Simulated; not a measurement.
{"fragment": "CCHCHCO", "formula": "C4H2O", "face": "Ru(0001)", "about": "Part of a network of reactions for the thermal atomic layer deposition of Ru on itself. The slab was cut from the crystal at rev-vdW-DF2's lattice (a = 2.711, c = 4.276 Å), and is 6.4 Å thick, with its lowest 50% of atoms held. In rev-vdW-DF2's tests of this slab with Cl, CO and an adatom, a finer k-mesh than the energies' moved an energy of adsorption by up to 0.01 eV (0.5%), a wider cell (where the site was the same) by 0.01 eV (0.6%), and more held layers by 0.07 eV (3.3%), where the percentages are of those energies' mean size.", "method": "Plane-wave PAW DFT. rev-vdW-DF2 made the structures and vibrations, from starts that learned potentials proposed, and r²SCAN+rVV10, optB88-vdW and RPBE are single points on those structures. optB88-vdW is close kin to rev-vdW-DF2, so their agreement shows little, and RPBE has no dispersion, so it binds large fragments too weakly. A star marks what is adsorbed. Each fragment is alone in its cell on a clean face, where a film that grows is crowded and rough. Energies are electronic, with no zero-point energy unless they say so. The slab is Ru64, with its lowest 32 atoms held, in a cell of 1.02 nm² by 22.5 Å, with a dipole correction. Its k-mesh is 2×2 shifted for structures and 3×3 shifted for energies, which are extrapolated from a Gaussian smearing of 0.2 eV. Each energy had a search for lower electronic states. rev-vdW-DF2's also tested for a magnet, and the other methods have spin only where it found one. Free molecules and solids were relaxed in rev-vdW-DF2 too, in cells and meshes of their own, and each method has one cutoff for them and the slab. Atoms count as bonded within 1.22 times the sum of their covalent radii plus 0.1 Å, and hollows of different stacking aren't told apart. Wavenumbers are with the slab held still, so by the reduced mass the stretch of a bond to one of its atoms is too low, by up to about half where that atom is much the lighter.", "search": "The learned potential PET-MAD relaxed 112 starts, which were made by docking it at random sites. It then tried 96 changes to the lowest. Another learned potential relaxed 144 more starts. DFT relaxed 3 of the proposed structures.", "known_errors": ["Against 9 binding energies of H, O and small molecules on Ru, Rh and Ir, derived from measurements, the mean absolute error was 0.33 eV (29% of the mean size) in rev-vdW-DF2, 0.49 (43%) in r²SCAN+rVV10, 0.33 (29%) in optB88-vdW and 0.29 (25%) in RPBE. In rev-vdW-DF2, all of them were too strong. RPBE's error is mostly that of NH₃ and two alkanes, which it binds too weakly or not at all. In rev-vdW-DF2, 7 differences between them of over 0.2 eV (0.61 on average) were 25% off, and 100% had the right sign. So rev-vdW-DF2 missed our pass mark (0.2 eV and 25%, with differences under 50% off and 85% right in sign). Trends between faces are barely tested. No measured case had a halogen, a precursor or a large ligand, or was on Mo or a compound.", "A random 75 early fragments were searched again, about three times as hard and from another seed. In rev-vdW-DF2 that found a state over 0.1 eV lower (3% of a mean formation energy) in 6 of them, by at most 0.8 eV. The larger ones among them had had about 50 to 65 starts on PET-MAD, where later ones have 112."], "first_starts_that_became_something_else_on_PET-MAD": {"CHCCHCO*": 1}, "formation_energy_eV": {"reaction": "4 CH4(g) + H2O(g) → CCHCHCO* + 8 H2(g)", "rev-vdW-DF2": 3.58, "r²SCAN+rVV10": 4.04, "optB88-vdW": 3.69, "RPBE": 5.32, "range": "1.74 eV, 42% of their mean size (0.46 eV without RPBE)", "signs": "agree"}, "in_rev-vdW-DF2": {"bonded": "C to 3 Ru (×2); C to 1 Ru (×2); O to 1 Ru", "bonds_to_the_slab_Å": {"C1–Ru(s)": [1.99, 2.04, 2.08], "C2–Ru(s)": [2.24], "C4–Ru(s)": [2.37], "C6–Ru(s)": [2.09, 2.3, 2.39], "O7–Ru(s)": [2.08]}, "own_bonds_Å": {"C1–C2": 1.43, "C2–H3": 1.09, "C2–C4": 1.47, "C4–H5": 1.09, "C4–C6": 1.44, "C6–O7": 1.3}, "bader_charge_e": -1.08, "bader_charges_e": {"C1": -0.49, "C2": -0.08, "H3": 0.07, "C4": -0.09, "H5": 0.07, "C6": 0.46, "O7": -1.02}, "work_function_eV": {"clean": 5.3, "with_it": 5.08}, "d_band_centre_of_the_bonded_atoms_when_clean_eV": -1.46, "largest_move_of_a_slab_atom_Å": 0.13, "wavenumbers_cm-1": "131 200 230 332 356 379 437 492 509 555 695 756 827 969 1046 1131 1227 1294 1359 3047 3067", "poses_and_their_eV_above_it_on_the_structures_mesh": [["C to 3 Ru (×2); C to 1 Ru (×2); O to 1 Ru", 0.0], ["C to 3 Ru; C to 1 Ru; O to 1 Ru", 0.35], ["C to 3 Ru; C to 1 Ru (×2); C to 2 Ru; O to 1 Ru", 0.37]], "structure_Å": "C1 0.00 0.00 1.30; C2 -0.47 1.06 2.13; H3 0.17 1.61 2.83; C4 -1.93 1.10 2.26; H5 -2.42 1.67 3.06; C6 -2.57 -0.05 1.68; O7 -3.70 -0.56 2.04; Ru(s) -1.43 -0.84 0.11; Ru(s) 1.37 -0.79 0.10; Ru(s) -0.03 1.63 0.01; Ru(s) -2.71 1.61 0.09; Ru(s) -4.12 -0.80 0.02"}, "run_times": ["a search for a fragment's poses with the learned potential PET-MAD (71 atoms): 737 s on 16 vCPUs (AMD EPYC).", "relaxations with a learned potential, and not DFT (71 atoms): 19 s on one shared H100.", "rev-vdW-DF2 relaxation of a slab, 4 runs (64 to 71 atoms): 29 to 164 s each on 16 vCPUs (AMD EPYC, Intel Xeon).", "rev-vdW-DF2 single point on a slab, with a search for lower electronic states, 3 runs (64 to 71 atoms): 16 to 345 s each on 16 vCPUs (AMD EPYC).", "r²SCAN+rVV10 single point on a slab, with a search for lower electronic states, 2 runs (64 to 71 atoms): 130 to 250 s each on 16 vCPUs (AMD EPYC).", "optB88-vdW single point on a slab, with a search for lower electronic states, 2 runs (64 to 71 atoms): 32 to 70 s each on 16 vCPUs (AMD EPYC).", "RPBE single point on a slab, with a search for lower electronic states, 2 runs (64 to 71 atoms): 24 to 63 s each on 16 vCPUs (AMD EPYC).", "rev-vdW-DF2 force constants of an adsorbate by finite differences in the DFT code, 2 runs (71 atoms): 332 to 466 s each on 16 vCPUs (AMD EPYC)."]}